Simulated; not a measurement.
{"formula": "Ba3Au4", "space_group": "Immm", "property": "optical response and colour of a metal", "method": {"name": "r²SCAN", "program": "dft", "known_error": "In our tests on 21 metals, its reflectance near 633 nm missed the measured one by 4 percentage points in the median, but by 19 to 28 in copper, TiN and AuAl₂, and in an earlier test by 38 in VN."}, "notes": ["The spectrum is that of independent particles, without local fields or spin–orbit coupling. The free electrons' damping isn't calculated, but taken as 0.1 eV. The transitions between bands are smeared by 0.1 eV, and their lifetimes, which would smooth peaks and dips, are left out.", "A reflectance is a flat surface's at normal incidence, and the colour is that of its mirror reflection in daylight. They and ε are means over polarisations. The film is free-standing and has that mean ε, and the sunlight is AM1.5G. The sphere is far smaller than the wavelength, and a value for a range is a mean over photon energy. The dip is the lowest clear local minimum from 390 to 750 nm, and its place is only rough.", "r²SCAN puts the filled d bands of Au too high, so any transitions from them begin too low, in a true metal by some tenths of an eV.", "The lowest plasmon is taken as the first energy at which ε₁ rises through zero with an ε₂ under 2, or under 5 if that zero is sharp. The strongest peak of energy loss can lie far higher."], "structure": {"cell": {"a": 4.447, "b": 4.718, "c": 21.268}, "sites": [["Ba", "2a", 0, 0, 0], ["Ba", "4j", 0.5, 0, 0.3181], ["Au", "4i", 0, 0, 0.4344], ["Au", "4j", 0.5, 0, 0.1482]], "relaxed_in": "r²SCAN", "starting_structure": "a guess, made by putting other elements into another crystal's structure, and relaxing or resizing it with learned potentials"}, "values": {"unscreened_plasma_energy_of_free_electrons_eV": 3.34, "least_unscreened_plasma_energy_over_polarisations_eV": 3.14, "polarisation_of_plasmon_and_onset": "along b", "lowest_plasmon_eV": 7.09, "interband_onset_eV": null, "reflectance_percent": {"450 nm": 47, "550 nm": 36, "633 nm": 49, "650 nm": 51}, "permittivity_at_633_nm": {"ε1": -3.2, "ε2": 10}, "dip_in_reflectance": {"wavelength_nm": 550, "reflectance_percent": 36}, "interband_ε2": {"0.5 eV": 28, "0.75 eV": 14, "1 eV": 13, "1.25 eV": 16, "1.5 eV": 19, "2 eV": 9.4, "3 eV": 5.7, "5 eV": 4.9}, "plasmonic_quality_−ε1/ε2_at_633_nm": 0.31, "colour_CIELAB": {"L*": 70, "a*": 9, "b*": -5, "C*": 11}, "sunlight_absorbed_by_an_opaque_piece_percent": 52, "daylight_through_a_10_nm_film_percent": 44, "width_of_hyperbolic_range_eV": 0.0, "absorption_of_a_small_sphere_in_water_um2_per_um3": {"400 to 700 nm": 28, "700 to 1350 nm": 8.6}, "mean_interband_ε2_from_800_to_2500_nm": 17}, "ground_state": {"method": "r²SCAN", "program": "dft", "energy_above_hull_meV_per_atom": 2, "magnetic_order": "none"}, "notes_on_the_results": {"notes": ["The free electrons' plasma energy is 3.34 eV (3.1 along a, 3.7 along b and 3.2 along c). The plasmon is given for light polarised along b, where the crystal conducts best. That polarisation's ε₁ first rises through zero at 0.85 eV, but with an ε₂ of 13 that is too damped to count as a plasmon. The lowest zero that is sharp, or has little loss, is the plasmon at 7.09 eV. By axis, the lowest plasmons are: 7.95 eV (a zero at 1.12 eV is too damped) along a, 7.09 eV (a zero at 0.85 eV is too damped) along b and 7.18 eV (a zero at 0.91 eV is too damped) along c.", "Up to 8 eV, the mean ε₂ of the transitions between bands has local peaks of 19 at 1.5 eV and 6.3 at 4.2 eV. For light polarised along b, the ε₂ of the transitions between bands is already over 1 at 0.3 eV, the lowest energy that is looked at, so no onset is given. A clear window, in which it stays under 1 just above the plasmon, is looked for only where the plasmon lies under 5 eV.", "At 633 nm, by axis, ε is −1.1 + 6.5i along a, −2.0 + 12i along b and −6.6 + 12i along c. Depending on the polarisation, it reflects 39% along a, 49% along b and 59% along c, a contrast of 20 points.", "Between 0.5 and 5 eV, a small sphere of it in water absorbs with its most prominent peak at 2.98 eV, where its cross-section for each volume is 53 μm² per μm³ and ε is −2.9 + 3.3i for the polarisation that absorbs most. By 5 eV that cross-section has risen further, to 69. The sphere's plasmon needs ε₁ near −3.5 and a small ε₂.", "From 4.05 eV to 5.72 eV, ε₁ is negative for one polarisation and positive for another, and that is the widest of several such stretches. But to count as hyperbolic it has to be larger in size than ε₂ in both, and no such range is 0.05 eV wide. Within that stretch it comes nearest at 4.92 eV, where ε is 3.5 + 6.1i along a, −1.2 + 4.3i along b and −0.18 + 4.3i along c."]}, "run_times": {"this_property": ["r²SCAN single point with independent-particle optics (7 atoms, 320 k-points, 76 empty bands, k·p interpolation between the k-points): 27 min on 4 vCPUs (AMD EPYC)."]}}